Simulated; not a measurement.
{"formula": "Mg2OSe", "space_group": "Pmmn", "property": "band gap", "method": {"name": "HSE06, without phonons or spin–orbit coupling, but for the values that name the coupling", "program": "dft", "known_error": "In our tests on 150 semiconductors to which it gave 1 to 4 eV, HSE06 missed the measured gap by 0.3 eV on average, and was up to about 1 eV too narrow in ionic ones."}, "notes": ["Coordinates of k are in the reciprocal axes of the conventional cell."], "values": {"band_gap_eV": 3.57, "gap_type": "indirect", "valence_top_at": "zone-boundary point k = (0, 0, 0.5)", "conduction_bottom_at": "Γ", "least_direct_gap_eV": 3.62, "least_direct_gap_at": "Γ", "band_gap_with_spin_orbit_eV": 3.55}, "structure": {"origin_choice": 2, "cell": {"a": 3.683, "b": 4.047, "c": 8.091}, "sites": [["Mg", "2a", 0.25, 0.25, 0.1697], ["Mg", "2b", 0.25, 0.75, 0.4538], ["O", "2a", 0.25, 0.25, 0.4237], ["Se", "2a", 0.25, 0.25, 0.8339]], "relaxed_in": "r²SCAN", "starting_structure": "a calculated one from the Alexandria database"}, "ground_state": {"method": "r²SCAN", "program": "dft", "energy_above_hull_meV_per_atom": 71, "band_gap_eV": 3.35, "magnetic_order": "none"}, "notes_on_the_results": {"notes": ["The gap with spin–orbit coupling is HSE06's, less the 0.02 eV that the coupling takes from the gap in r²SCAN on this structure."]}, "run_times": {"this_property": ["HSE06 single point with band energies (8 atoms, 75 k-points, bands at 3 k-points): 26 s on 16 vCPUs (AMD EPYC).", "r²SCAN+SOC single point with band energies (8 atoms, 72 k-points, with a search for the band edges over many further k-points): 44 s on 16 vCPUs (AMD EPYC).", "Together these used 19 vCPU-minutes.", "Of these, the runs added for a study of the band edges with spin–orbit coupling (methods run: r²SCAN+SOC) used 12 vCPU-minutes.", "A calculation may also rest on runs that weren't added for it."]}}